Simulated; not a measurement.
{"material": "amorphous In₄₁Sn₃₆Al₂₃ oxide", "nominal_atomic_percent": {"Al": 8.58, "In": 15.3, "O": 62.69, "Sn": 13.43}, "how_its_cells_were_made": "The learned potential PET-MAD-S 1.6 cooled 6 melts of about 100 atoms (starting temperature 3600 to 3800 K) at 79 to 84 K/ps, with its pressure corrected to DFT's, to 45% of their starting temperature, and then to 300 K in a few ps. VASP, in r²SCAN+rVV10 without spin, then relaxed each glass's atoms and volume at 0 K. Springs kept the hot anions from pairing. So fast a quench leaves more disorder than a real glass has, and the composition may really crystallise or unmix.", "cell": "Number 1 of 6. One cell's values scatter about the glass's.", "atoms_in_the_cell": {"Al": 9, "In": 15, "O": 62, "Sn": 13}, "structure": {"method": "A learned potential's quench, last relaxed in r²SCAN+rVV10 by our DFT code.", "cubic_cell_side_angstrom": 10.673, "positions_angstrom": {"Al": [[2.97, 5.17, 0.81], [6.31, 3.97, 5.24], [10.24, 7.04, 3.99], [3.04, 9.52, 8.57], [6.58, 2.38, 2.26], [0.24, 4.24, 8.77], [9.72, 1.55, 9.33], [6.56, 2.56, 8.17], [3.62, 5.7, 5.31]], "In": [[5.62, 5.26, 2.34], [6.08, 9.69, 7.37], [9.09, 9.17, 6.69], [2.64, 7.81, 2.6], [6.05, 10.57, 4.19], [0.72, 2.6, 1.17], [0.87, 3.82, 5.96], [8.66, 1.54, 5.74], [0.47, 9.77, 10.63], [4.95, 7.73, 10.61], [0.49, 10.2, 3.52], [9.12, 3.94, 3.27], [2.67, 2.33, 9.41], [3.91, 1.82, 6.68], [1.07, 7.42, 8.09]], "O": [[2.91, 8.43, 7.22], [4.06, 9.67, 3.51], [2.27, 1.75, 2.65], [8.87, 7.61, 5.14], [7.95, 2.14, 9.26], [10.55, 4.43, 1.8], [8.56, 5.71, 10.6], [4.93, 1.64, 2.87], [4.58, 3.08, 8.27], [6.15, 6.89, 9.01], [6.76, 4.25, 8.82], [4.71, 0.01, 5.94], [0.86, 8.13, 3.76], [7.06, 8.23, 0.43], [2.45, 4.5, 4.68], [9.94, 2.84, 4.83], [3.97, 5.63, 6.99], [5.85, 0.91, 8.42], [4.72, 3.03, 5.19], [10.03, 3.27, 9.99], [2.0, 8.69, 9.69], [7.29, 6.29, 2.97], [6.98, 2.73, 6.43], [0.27, 9.37, 7.64], [7.34, 5.42, 5.9], [9.91, 7.98, 10.5], [10.46, 1.17, 2.36], [9.66, 6.93, 2.33], [1.85, 9.74, 1.75], [10.04, 1.3, 7.58], [4.38, 6.89, 1.74], [3.25, 7.23, 4.55], [2.13, 3.75, 0.16], [2.0, 2.0, 5.76], [7.47, 10.45, 5.94], [4.78, 9.65, 0.98], [10.0, 5.38, 4.52], [9.17, 7.15, 7.83], [1.77, 6.41, 1.28], [8.43, 2.75, 1.56], [3.95, 5.75, 10.1], [0.91, 1.21, 10.11], [5.53, 8.17, 5.98], [5.26, 5.48, 4.55], [3.75, 4.34, 2.23], [2.67, 0.5, 7.99], [6.75, 0.96, 0.96], [7.54, 1.13, 3.39], [3.84, 1.23, 0.1], [1.96, 10.15, 5.14], [0.58, 5.81, 9.46], [7.79, 9.23, 8.44], [6.95, 3.66, 3.6], [9.22, 9.56, 2.36], [10.08, 10.62, 5.3], [9.32, 0.2, 10.48], [1.6, 3.47, 8.02], [4.73, 9.36, 9.08], [6.23, 3.76, 0.98], [9.78, 4.15, 7.39], [0.7, 6.15, 6.5], [6.74, 8.69, 3.57]], "Sn": [[7.99, 8.02, 2.14], [9.3, 5.78, 6.41], [5.02, 5.21, 8.54], [3.55, 8.99, 5.42], [7.95, 3.79, 10.48], [8.67, 0.66, 1.66], [3.54, 0.27, 1.96], [5.52, 0.26, 10.27], [8.1, 7.51, 9.49], [0.96, 0.39, 6.64], [10.53, 6.15, 0.66], [3.4, 3.01, 3.67], [6.68, 7.05, 4.81]]}}, "density": {"method": "The volume that VASP's r²SCAN+rVV10 gave after the learned potential's quench.", "known_error": "It was 4% from the measured density (root mean square) in 45 oxide glasses and dense films.", "g_per_cm3": 6.15}, "thermal_conductivity": {"method": "Calculated by the harmonic theory of Allen and Feldman, in r²SCAN+rVV10 without spin, by our plane-wave PAW DFT code. That relaxed the cell's atoms again at its volume, to 0.003 eV/Å, and found its force constants by perturbation theory, at 500 eV and Γ. They were interpolated to 4×4×4 wavevectors, with the long-ranged forces of the Born charges. A mode's diffusivity sums its couplings to the others by the heat flux, and we gave that sum's delta function a Gaussian's standard deviation of 1.2 meV, which is four spacings of the lower half of the modes. The modes have Bose–Einstein statistics, and the structure is frozen at every temperature. Anharmonicity, the long free paths of sound waves, any electrons' heat and a film's interfaces are left out.", "known_error": "It usually reads low, and it failed its check on films. For about 55 bulk oxide glasses at room temperature, it gave a median 0.8 of the measured value, and 0.65 to 1.1 for eight in ten. About a quarter of those were measured as diffusivities, which we multiplied by our own heat capacities. For 19 oxide and nitride films the median was 0.8 too, but that range was 0.5 to 1.6, and it predicted the changes between one laboratory's films no better than assuming none. In–Zn and In–Ga–Zn oxides read 0.45 to 0.75, and no oxide of Hf or Zr could be checked. Other temperatures are nearly unchecked, and the cold values can be much lower still, as Si₃N₄'s was at 100 K.", "at_300_k_w_per_m_k": 0.808, "along_x_y_and_z_at_300_k_w_per_m_k": [0.802, 0.814, 0.808], "by_temperature_w_per_m_k": {"100 K": 0.416, "150 K": 0.567, "200 K": 0.676, "250 K": 0.753, "300 K": 0.808, "400 K": 0.876, "500 K": 0.913, "600 K": 0.936}}, "dielectric_response": {"method": "Perturbation theory in r²SCAN+rVV10 by our DFT code, on a shifted 2×2×2 mesh, with the ions' part from the harmonic modes at Γ. One soft mode can dominate that part in a cell.", "known_error": "These weren't themselves checked against measurements. In 356 oxide cells both constants were a median 2% above those of a method in VASP, whose static constant erred by about 25% against measured oxides. That one was 1.6 to 1.8 times too high for five of nine films with much La or Zr, and only 0.4 to 0.6 of the four highest measured constants, those of Nb₂O₅, SrTa₂O₆, LaLuO₃ and a bismuth borate.", "electronic_dielectric_constant": 4.02, "static_dielectric_constant": 14.9, "mean_born_charges_e": {"Al": 2.9, "In": 3.34, "O": -2.06, "Sn": 3.98}}, "run_times": ["r²SCAN+rVV10 relaxation, perturbation theory with a field and Allen–Feldman sums in our DFT code (99 atoms): 532 s on 16 vCPUs (AMD EPYC)."]}